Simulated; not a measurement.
{"subject": "A step of wet etching: the Sc–O bond of Sc(OH)₂(H₂O)–OSi(OH)₃, attacked in water by HF, with 3 further water molecules", "context": "The cluster is a free molecule that stands for one site of a silicate of Sc, with no lattice to hold it. A metal starts with at most four neighbours here, fewer than it has in many solids, and so may react far more easily than its film. Its levels include its uptake of water, which is taken to be fast, so they aren't like for like with a nonmetal's. It can take up only the case's own few waters, which it shares with any second metal, so it may still have too few. The etchant is met in dilute HF. Clusters and etchants are crossed systematically, so this needn't be a workable etch, and one step's rate isn't a film's etch rate.", "cluster_smiles": "O[Si](O)(O)[O:2][Sc:1]([OH])([OH])<-[OH2]", "etchant_smiles": "[FH:3]", "numbered_atoms": "1 is the centre, 2 leaves it, and 3 or an atom like it attacks. Protons on N, O, S and halogens are free to move, so the names are of the starting forms.", "total_charge": 0, "method": {"search": "A learned potential (OrbMol-v2), with a correction for the solvent that we fitted to DFT, searched at random for the complexes, intermediates and saddles, with protons passing directly or by way of the other molecules. It kept only paths on which the named etchant breaks the named bond, though a water may bind the centre too, and which leave the cluster's other bonds whole. So an attack by another of the molecules, on another bond or on a capping group may be faster. It also left out structures with a further bridge to a metal, which can be much lower. Most of that search ran on a quicker network that we taught to copy the potential, which then refined the lowest. A second search tried more of the waters on each metal, and other ways of sharing them and their protons, at the minima and saddles of the likelier paths, and a third did so again at those that then seemed to decide the barrier. DFT converged those that seemed clearly lower, and ωB97M-V chose among them. B3LYP-D4 binds each of a metal's ligands about 10 kJ/mol more weakly than ωB97M-V. That, and its liking for H₃O⁺, were then allowed for in choosing those forms, the paths and the side wells. All structures are closed shells, so no path by way of radicals, or of the solid's own electrons and holes, was searched.", "structures_and_vibrations": "B3LYP-D4 in PySCF, in a C-PCM continuum of water with SMD's radii (but at least 2 Å for metals), then converged the lowest candidates, followed each saddle downhill to both its ends by relaxations in short steps, and gave the vibrations, by differences of its forces. Its basis is def2-SVP on H to F, and def2-TZVP on heavier atoms without the main groups' f functions, with diffuse functions on N, chalcogens and halogens. Every structure, vibration and energy here is from DFT or beyond. ", "energies": "Final energies are single points by PySCF, in the def2-TZVPD basis with density fitting, in SMD's continuum of water at 25 °C, with SMD18's radii for Br and I and at least 2 Å for each metal. Elements past Kr have def2's scalar-relativistic core potentials, and there is no other relativity, no spin–orbit coupling and no counterpoise correction. The second continuum is C-PCM, with 1.2 times the van der Waals radii (1.32 Å for H, and at least 2.4 Å for metals) and no surface tensions. The values in a vacuum are on the same structures. There most ions with two or more negative charges don't bind their last electrons, which only the basis holds in. CCSD(T) is a composite estimate of its basis limit in a vacuum, with ωB97M-V's solvation energy added: Hartree–Fock in quadruple zeta, MP2's correlation extrapolated from triple and quadruple zeta (both by PySCF), and Psi4's DLPNO-CCSD(T) less its local MP2 in triple zeta, with its normal cut-offs, but for a tight one on pairs and looser ones on triples. The bases are jun-cc-pV(n+d)Z for H, B to F and Al to Cl, cc-pwCVnZ for the d block, and aug-cc-pwCVnZ less its highest diffuse shell for the heavier p block, with core potentials from Cu on. The d block's outer cores and the heavier p block's d shells are correlated, and other cores are frozen. On 14 small reactions of ours, the local approximation was 0.014 eV (0.6% of their mean size) from canonical CCSD(T) on average, and at most 0.04 eV (3%), and bound every complex a little too weakly.", "charges_and_bond_orders": "Charges, Wiberg's bond orders (both in intrinsic atomic orbitals) and frontier levels are ωB97M-V's in SMD. Atoms are numbered by their lines in that point's own structure, and angles are in degrees.", "free_energies": "A free energy adds to each method's energy the zero-point and thermal terms of a rigid rotor and harmonic oscillator, with Grimme's free-rotor entropy for soft modes, at 1 mol/L. Each state is the lowest arrangement that was found for it, with no symmetry number or entropy of conformers, so values are for one bond. Changes of conformer and of hydrogen bonds, the moves of protons away from an intermediate's centre or within the reactants' and products' complexes, and a metal's uptake of water are all taken to be fast.", "barriers_and_rates": "The barrier is the largest rise in free energy along the path, from the separate reactants, their complex, or any intermediate that is reached before that rise's top. B3LYP-D4, with estimated thermal terms, judges which minima off the path are so reached. But where such a minimum seemed deep enough to raise the barrier, and its way in lay within about 30 kJ/mol of that top, ωB97M-V at 25 °C settles it for all methods. Every method's barrier is along the path that is lowest by ωB97M-V, which needn't be its own lowest. Rates are Eyring's, with no tunnelling or recrossing. The continuum is that of pure water at 25 °C at every temperature, which is a rough stand-in for a hot or concentrated bath, and its own entropy is counted in the energy. Bringing molecules together costs a gas's entropy here, so a barrier from the separate reactants probably grows too fast with temperature, by roughly 15 kJ/mol in 100 K, and these rates give no reliable activation energy."}, "known_errors": "These calculations missed their check against measurements, in every method. On 31 measured rates of molecules in water, ωB97M-V's barriers are 13 kJ/mol (17%) off on average, which is over a hundredfold in rate. It orders 49 of 53 clearly different pairs of molecules' rates rightly, but its differences are about as far off as the measured ones are large. Against 19 etch rates of Si, Ge and their compounds, each taken as one site's barrier, it's 27 kJ/mol (30%) off, and orders only 16 of 21 clear pairs rightly, so it doesn't predict selectivities. Its 22 activation energies are 30 kJ/mol (51%) too low on average. No molecule tested an oxidation, fluoride's attack on Si, or any bond of Si or Ge but Si–O, and nothing tested HfO₂, ZrO₂, a low-k film or any III–V compound but AlN. For metals, ωB97M-V's barriers are 15 kJ/mol (29%) too low on average for eight exchanges on dissolved Al and Ga. Against nine etch rates of metals' oxides they are 44 (54%) too low, and order only 8 of 14 clear pairs rightly. In our own tests, three new searches in place of the one, with an earlier and less thorough way of following them up, moved 102 barriers by 4 kJ/mol (6%) on average, 13 of them by over 10, and by at most 26. Converging and vibrating the structures again in a triple-zeta basis on every atom moved 21 smaller cases' barriers by 1.2 kJ/mol (1.4%) on average, and by at most 4. The forces leave out the grid's response. Adding it, on a finer grid, moved 34 structures' free energies by 0.3 kJ/mol on average (0.4% of a typical barrier), and by at most 3.", "separate_reactants": {"about": "The zero of every level is the cluster alone at 1 mol/L, and the etchant together with its waters at 1 mol/L, each in the continuum. Its metal has taken up no more water there, so the other levels include any that it then binds.", "cluster": {"centre": "Sc6", "centre's_charge": 1.48, "centre's_neighbours": [{"atoms": "Sc6–O5", "group": "O(Si), which leaves", "length_ang": 1.986, "bond_order": 0.64, "charge": -1.02, "hydrogen_bonds_accepted": 0}, {"atoms": "Sc6–O7", "group": "OH", "length_ang": 1.944, "bond_order": 0.8, "charge": -0.92, "hydrogen_bonds_accepted": 0, "angle_from_the_leaving_atom": 112}, {"atoms": "Sc6–O8", "group": "OH", "length_ang": 1.941, "bond_order": 0.8, "charge": -0.92, "hydrogen_bonds_accepted": 0, "angle_from_the_leaving_atom": 113}, {"atoms": "Sc6–O9", "group": "OH₂", "length_ang": 2.166, "bond_order": 0.34, "charge": -0.72, "hydrogen_bonds_accepted": 0, "angle_from_the_leaving_atom": 92}], "highest_filled_eV": -10.788, "lowest_empty_eV": 0.459}, "etchant_with_its_waters": {"molecules": "HF + 3 H₂O", "highest_filled_eV": -11.694}}, "mechanism": "binding first: the metal takes a new group, beside its waters or in place of one, and the bond breaks afterwards", "lowest_path_found": [{"point": "the reactants' complex", "molecules": "ScSiH₁₂O₉⁺ + F⁻ + H₂O", "free_energy_at_25_C_kJ_per_mol": {"ωB97M-V": -69.8, "PBE0-D3(BJ)": -57.2, "r²SCAN-D4": -69.2, "LC-ωPBE-D3(BJ)": -62.4, "ωB97M-V in C-PCM": -77.6}, "energy_without_thermal_terms_by_ωB97M-V_kJ_per_mol": -152.9, "centre": "Sc6", "centre's_charge": 1.36, "centre's_neighbours": [{"atoms": "Sc6–O5", "group": "O(Si), which leaves", "length_ang": 1.987, "bond_order": 0.67, "charge": -0.99, "hydrogen_bonds_accepted": 0}, {"atoms": "Sc6–O7", "group": "OH₂", "length_ang": 2.256, "bond_order": 0.28, "charge": -0.7, "hydrogen_bonds_accepted": 0, "angle_from_the_leaving_atom": 170}, {"atoms": "Sc6–O8", "group": "OH₂", "length_ang": 2.263, "bond_order": 0.27, "charge": -0.76, "hydrogen_bonds_accepted": 0, "angle_from_the_leaving_atom": 92}, {"atoms": "Sc6–O9", "group": "OH₂", "length_ang": 2.2, "bond_order": 0.34, "charge": -0.74, "hydrogen_bonds_accepted": 0, "angle_from_the_leaving_atom": 94}, {"atoms": "Sc6–O11", "group": "OH", "length_ang": 1.954, "bond_order": 0.83, "charge": -0.89, "hydrogen_bonds_accepted": 0, "angle_from_the_leaving_atom": 101}, {"atoms": "Sc6–O13", "group": "OH₂", "length_ang": 2.211, "bond_order": 0.33, "charge": -0.72, "hydrogen_bonds_accepted": 0, "angle_from_the_leaving_atom": 89}]}, {"point": "saddle 1", "what": "Between the two ends of its descents, Sc6–F10 forms.", "unstable_mode_per_cm": "103i", "that_mode_mostly_changes": ["Sc6–F10"], "free_energy_at_25_C_kJ_per_mol": {"ωB97M-V": -38.9, "PBE0-D3(BJ)": -34.6, "r²SCAN-D4": -44.5, "LC-ωPBE-D3(BJ)": -33.9, "ωB97M-V in C-PCM": -42.7}, "energy_without_thermal_terms_by_ωB97M-V_kJ_per_mol": -125.7, "centre": "Sc6", "centre's_charge": 1.41, "centre's_neighbours": [{"atoms": "Sc6–O5", "group": "O(Si), which leaves", "length_ang": 1.953, "bond_order": 0.71, "charge": -0.99, "hydrogen_bonds_accepted": 0}, {"atoms": "Sc6–O7", "group": "OH", "length_ang": 1.922, "bond_order": 0.9, "charge": -0.86, "hydrogen_bonds_accepted": 0, "angle_from_the_leaving_atom": 111}, {"atoms": "Sc6–O8", "group": "OH₂", "length_ang": 2.213, "bond_order": 0.31, "charge": -0.74, "hydrogen_bonds_accepted": 0, "angle_from_the_leaving_atom": 143}, {"atoms": "Sc6–O9", "group": "OH₂", "length_ang": 2.196, "bond_order": 0.34, "charge": -0.72, "hydrogen_bonds_accepted": 0, "angle_from_the_leaving_atom": 89}, {"atoms": "Sc6–F10", "group": "F", "length_ang": 2.904, "bond_order": 0.08, "charge": -0.66, "hydrogen_bonds_accepted": 3, "angle_from_the_leaving_atom": 86}, {"atoms": "Sc6–O11", "group": "OH₂", "length_ang": 2.205, "bond_order": 0.33, "charge": -0.72, "hydrogen_bonds_accepted": 0, "angle_from_the_leaving_atom": 93}]}, {"point": "intermediate 1", "what": "an intermediate with the bond whole, and a new group other than water on the metal", "molecules": "ScSiH₁₀O₈F + 2 H₂O", "free_energy_at_25_C_kJ_per_mol": {"ωB97M-V": -95.6, "PBE0-D3(BJ)": -81.6, "r²SCAN-D4": -93.1, "LC-ωPBE-D3(BJ)": -86.5, "ωB97M-V in C-PCM": -110.3}, "energy_without_thermal_terms_by_ωB97M-V_kJ_per_mol": -179.0, "centre": "Sc6", "centre's_charge": 1.37, "centre's_neighbours": [{"atoms": "Sc6–O5", "group": "O(Si), which leaves", "length_ang": 2.0, "bond_order": 0.64, "charge": -1.0, "hydrogen_bonds_accepted": 0}, {"atoms": "Sc6–O7", "group": "OH₂", "length_ang": 2.283, "bond_order": 0.27, "charge": -0.74, "hydrogen_bonds_accepted": 0, "angle_from_the_leaving_atom": 91}, {"atoms": "Sc6–O8", "group": "OH₂", "length_ang": 2.27, "bond_order": 0.27, "charge": -0.75, "hydrogen_bonds_accepted": 0, "angle_from_the_leaving_atom": 92}, {"atoms": "Sc6–O9", "group": "OH", "length_ang": 2.024, "bond_order": 0.63, "charge": -0.9, "hydrogen_bonds_accepted": 1, "angle_from_the_leaving_atom": 96}, {"atoms": "Sc6–F10", "group": "F", "length_ang": 1.944, "bond_order": 0.64, "charge": -0.62, "hydrogen_bonds_accepted": 0, "angle_from_the_leaving_atom": 101}, {"atoms": "Sc6–O13", "group": "OH₂", "length_ang": 2.286, "bond_order": 0.26, "charge": -0.71, "hydrogen_bonds_accepted": 0, "angle_from_the_leaving_atom": 171}]}, {"point": "saddle 2", "what": "Between the two ends of its descents, Sc6–O5 breaks.", "unstable_mode_per_cm": "97i", "that_mode_mostly_changes": ["O5–Sc6"], "free_energy_at_25_C_kJ_per_mol": {"ωB97M-V": -41.2, "PBE0-D3(BJ)": -29.2, "r²SCAN-D4": -45.7, "LC-ωPBE-D3(BJ)": -34.9, "ωB97M-V in C-PCM": -55.2}, "energy_without_thermal_terms_by_ωB97M-V_kJ_per_mol": -125.0, "centre": "Sc6", "centre's_charge": 1.43, "centre's_neighbours": [{"atoms": "Sc6–O5", "group": "O(Si), which leaves", "length_ang": 2.91, "bond_order": 0.1, "charge": -1.05, "hydrogen_bonds_accepted": 2}, {"atoms": "Sc6–O7", "group": "OH₂", "length_ang": 2.233, "bond_order": 0.3, "charge": -0.74, "hydrogen_bonds_accepted": 0, "angle_from_the_leaving_atom": 81}, {"atoms": "Sc6–O8", "group": "OH₂", "length_ang": 2.243, "bond_order": 0.29, "charge": -0.77, "hydrogen_bonds_accepted": 0, "angle_from_the_leaving_atom": 56}, {"atoms": "Sc6–O9", "group": "OH", "length_ang": 1.997, "bond_order": 0.67, "charge": -0.89, "hydrogen_bonds_accepted": 1, "angle_from_the_leaving_atom": 82}, {"atoms": "Sc6–F10", "group": "F", "length_ang": 1.933, "bond_order": 0.66, "charge": -0.61, "hydrogen_bonds_accepted": 0, "angle_from_the_leaving_atom": 150}, {"atoms": "Sc6–O11", "group": "OH₂", "length_ang": 2.244, "bond_order": 0.31, "charge": -0.69, "hydrogen_bonds_accepted": 0, "angle_from_the_leaving_atom": 130}, {"atoms": "Sc6–O13", "group": "OH₂", "length_ang": 2.236, "bond_order": 0.32, "charge": -0.71, "hydrogen_bonds_accepted": 0, "angle_from_the_leaving_atom": 70}]}, {"point": "the products' complex", "molecules": "ScH₈O₅F + SiH₄O₄ + H₂O", "free_energy_at_25_C_kJ_per_mol": {"ωB97M-V": -79.5, "PBE0-D3(BJ)": -68.8, "r²SCAN-D4": -81.2, "LC-ωPBE-D3(BJ)": -73.7, "ωB97M-V in C-PCM": -91.3}, "energy_without_thermal_terms_by_ωB97M-V_kJ_per_mol": -152.3, "centre": "Sc6", "centre's_charge": 1.4, "centre's_neighbours": [{"atoms": "Sc6–O5", "group": "OH(Si), which leaves", "length_ang": 4.035, "bond_order": 0, "charge": -0.97, "hydrogen_bonds_accepted": 0}, {"atoms": "Sc6–O7", "group": "OH", "length_ang": 2.016, "bond_order": 0.63, "charge": -0.88, "hydrogen_bonds_accepted": 1}, {"atoms": "Sc6–O8", "group": "OH₂", "length_ang": 2.267, "bond_order": 0.28, "charge": -0.71, "hydrogen_bonds_accepted": 0}, {"atoms": "Sc6–O9", "group": "OH", "length_ang": 2.045, "bond_order": 0.56, "charge": -0.85, "hydrogen_bonds_accepted": 2}, {"atoms": "Sc6–F10", "group": "F", "length_ang": 1.939, "bond_order": 0.64, "charge": -0.62, "hydrogen_bonds_accepted": 0}, {"atoms": "Sc6–O12", "group": "OH₂", "length_ang": 2.254, "bond_order": 0.28, "charge": -0.73, "hydrogen_bonds_accepted": 0}, {"atoms": "Sc6–O13", "group": "OH₂", "length_ang": 2.276, "bond_order": 0.28, "charge": -0.73, "hydrogen_bonds_accepted": 0}]}], "barrier": {"at_25_C_kJ_per_mol": {"ωB97M-V": 54.4, "PBE0-D3(BJ)": 52.4, "r²SCAN-D4": 47.4, "LC-ωPBE-D3(BJ)": 51.6, "ωB97M-V in C-PCM": 55.0}, "range_over_the_methods_kJ_per_mol": 7.6, "that_range_as_percent_of_ωB97M-V's_barrier": 14, "by_ωB97M-V_it_runs": "from intermediate 1 to saddle 2", "its_parts_by_ωB97M-V_kJ_per_mol": {"energy_in_a_vacuum": 41.8, "the_continuum": 12.2, "zero_point_energy": -3.6, "thermal_enthalpy": -3.4, "minus_T_times_entropy": 7.5}, "the_same_rise_by_the_structures'_B3LYP-D4_kJ_per_mol": 57.1}, "rates": [{"celsius": 25, "barrier_by_ωB97M-V_kJ_per_mol": 54.4, "log10_of_the_rate_per_second_with_1_mol_per_L_of_etchant": {"ωB97M-V": 3.3, "PBE0-D3(BJ)": 3.6, "r²SCAN-D4": 4.5, "LC-ωPBE-D3(BJ)": 3.8, "ωB97M-V in C-PCM": 3.2}}, {"celsius": 80, "barrier_by_ωB97M-V_kJ_per_mol": 55.7, "log10_of_the_rate_per_second_with_1_mol_per_L_of_etchant": {"ωB97M-V": 4.6, "PBE0-D3(BJ)": 4.9, "r²SCAN-D4": 5.7, "LC-ωPBE-D3(BJ)": 5.0, "ωB97M-V in C-PCM": 4.5}}], "another_path": {"mechanism": "binding first: the metal takes a new group, beside its waters or in place of one, and the bond breaks afterwards", "points": ["the reactants' complex", "saddle 1", "intermediate 1", {"point": "saddle 3", "what": "Between the two ends of its descents, H17 moves from O7 to O12 and H25 moves from O12 to O5.", "unstable_mode_per_cm": "714i", "that_mode_mostly_changes": ["O12–H17", "O7–H17"], "free_energy_at_25_C_kJ_per_mol": {"ωB97M-V": -58.8, "PBE0-D3(BJ)": -55.4, "r²SCAN-D4": -69.8, "LC-ωPBE-D3(BJ)": -58.0, "ωB97M-V in C-PCM": -75.3}, "energy_without_thermal_terms_by_ωB97M-V_kJ_per_mol": -124.7, "centre": "Sc6", "centre's_charge": 1.42, "centre's_neighbours": [{"atoms": "Sc6–O5", "group": "OH(Si), which leaves", "length_ang": 2.279, "bond_order": 0.27, "charge": -0.9, "hydrogen_bonds_accepted": 0}, {"atoms": "Sc6–O7", "group": "OH₂", "length_ang": 2.147, "bond_order": 0.4, "charge": -0.81, "hydrogen_bonds_accepted": 0, "angle_from_the_leaving_atom": 82}, {"atoms": "Sc6–O8", "group": "OH₂", "length_ang": 2.197, "bond_order": 0.34, "charge": -0.72, "hydrogen_bonds_accepted": 0, "angle_from_the_leaving_atom": 86}, {"atoms": "Sc6–O9", "group": "OH", "length_ang": 2.013, "bond_order": 0.64, "charge": -0.88, "hydrogen_bonds_accepted": 1, "angle_from_the_leaving_atom": 85}, {"atoms": "Sc6–F10", "group": "F", "length_ang": 1.923, "bond_order": 0.68, "charge": -0.6, "hydrogen_bonds_accepted": 0, "angle_from_the_leaving_atom": 176}, {"atoms": "Sc6–O13", "group": "OH₂", "length_ang": 2.219, "bond_order": 0.32, "charge": -0.7, "hydrogen_bonds_accepted": 0, "angle_from_the_leaving_atom": 87}], "other_changing_bonds": [{"atoms": "O5–H25", "length_ang": 1.042, "bond_order": 0.61}, {"atoms": "O7–H17", "length_ang": 1.164, "bond_order": 0.46}, {"atoms": "O12–H17", "length_ang": 1.26, "bond_order": 0.38}, {"atoms": "O12–H25", "length_ang": 1.498, "bond_order": 0.21}]}, {"point": "intermediate 2", "what": "an intermediate with the bond whole, and a new group other than water on the metal", "molecules": "ScSiH₁₀O₈F + 2 H₂O", "free_energy_at_25_C_kJ_per_mol": {"ωB97M-V": -69.5, "PBE0-D3(BJ)": -60.2, "r²SCAN-D4": -72.6, "LC-ωPBE-D3(BJ)": -63.6, "ωB97M-V in C-PCM": -83.4}, "energy_without_thermal_terms_by_ωB97M-V_kJ_per_mol": -147.5, "centre": "Sc6", "centre's_charge": 1.39, "centre's_neighbours": [{"atoms": "Sc6–O5", "group": "OH(Si), which leaves", "length_ang": 2.305, "bond_order": 0.25, "charge": -0.87, "hydrogen_bonds_accepted": 0}, {"atoms": "Sc6–O7", "group": "OH₂", "length_ang": 2.29, "bond_order": 0.26, "charge": -0.71, "hydrogen_bonds_accepted": 0, "angle_from_the_leaving_atom": 81}, {"atoms": "Sc6–O8", "group": "OH₂", "length_ang": 2.27, "bond_order": 0.28, "charge": -0.73, "hydrogen_bonds_accepted": 0, "angle_from_the_leaving_atom": 83}, {"atoms": "Sc6–O9", "group": "OH", "length_ang": 2.034, "bond_order": 0.59, "charge": -0.89, "hydrogen_bonds_accepted": 1, "angle_from_the_leaving_atom": 87}, {"atoms": "Sc6–F10", "group": "F", "length_ang": 1.933, "bond_order": 0.66, "charge": -0.61, "hydrogen_bonds_accepted": 0, "angle_from_the_leaving_atom": 167}, {"atoms": "Sc6–O13", "group": "OH", "length_ang": 2.01, "bond_order": 0.65, "charge": -0.88, "hydrogen_bonds_accepted": 1, "angle_from_the_leaving_atom": 87}]}, {"point": "saddle 4", "what": "Between the two ends of its descents, Sc6–O5 breaks.", "unstable_mode_per_cm": "68i", "that_mode_mostly_changes": ["O5–Sc6"], "free_energy_at_25_C_kJ_per_mol": {"ωB97M-V": -40.0, "PBE0-D3(BJ)": -38.4, "r²SCAN-D4": -47.6, "LC-ωPBE-D3(BJ)": -36.9, "ωB97M-V in C-PCM": -49.2}, "energy_without_thermal_terms_by_ωB97M-V_kJ_per_mol": -125.0, "centre": "Sc6", "centre's_charge": 1.45, "centre's_neighbours": [{"atoms": "Sc6–O5", "group": "OH(Si), which leaves", "length_ang": 3.129, "bond_order": 0.05, "charge": -0.9, "hydrogen_bonds_accepted": 1}, {"atoms": "Sc6–O7", "group": "OH₂", "length_ang": 2.236, "bond_order": 0.29, "charge": -0.73, "hydrogen_bonds_accepted": 0, "angle_from_the_leaving_atom": 57}, {"atoms": "Sc6–O8", "group": "OH₂", "length_ang": 2.236, "bond_order": 0.3, "charge": -0.73, "hydrogen_bonds_accepted": 0, "angle_from_the_leaving_atom": 79}, {"atoms": "Sc6–O9", "group": "OH", "length_ang": 2.012, "bond_order": 0.63, "charge": -0.89, "hydrogen_bonds_accepted": 1, "angle_from_the_leaving_atom": 79}, {"atoms": "Sc6–F10", "group": "F", "length_ang": 1.912, "bond_order": 0.7, "charge": -0.6, "hydrogen_bonds_accepted": 0, "angle_from_the_leaving_atom": 163}, {"atoms": "Sc6–O13", "group": "OH", "length_ang": 2.003, "bond_order": 0.64, "charge": -0.89, "hydrogen_bonds_accepted": 1, "angle_from_the_leaving_atom": 86}]}, "the products' complex"], "barrier_at_25_C_kJ_per_mol": {"ωB97M-V": 55.6, "PBE0-D3(BJ)": 43.2, "r²SCAN-D4": 45.5, "LC-ωPBE-D3(BJ)": 49.5, "ωB97M-V in C-PCM": 61.0}}, "net_reaction": {"about": "That bond's reaction with the neutral reagent, between separate molecules in the continuum with no explicit water, each at 1 mol/L but for water, which is pure. Against eight measured equilibria, ωB97M-V's net reactions are 28 kJ/mol (109%) too favourable for the four in which HF replaces a borate's OH, and 6 (47%) off on average for the rest. Against the NBS tables (Wagman et al., J. Phys. Chem. Ref. Data 11, Suppl. 2, 1982), ωB97M-V in SMD hydrates a lone HF 14 kJ/mol (43%) too weakly, and a water 4 kJ/mol (16%) too strongly, which by itself makes the side with HF too high.", "smiles": "F + O[Si](O)(O)[O][Sc]([OH])([OH])<-[OH2] >> O[Si](O)(O)O + [OH][Sc]([OH])(<-[OH2])[F]", "free_energy_at_25_C_kJ_per_mol": {"ωB97M-V": -47.8, "PBE0-D3(BJ)": -45.4, "r²SCAN-D4": -49.4, "LC-ωPBE-D3(BJ)": -49.5, "CCSD(T)": -42.9, "ωB97M-V in C-PCM": -39.5}, "energy_without_thermal_terms_by_ωB97M-V_kJ_per_mol": -34.9}, "starts_in_the_search": 11393, "series": ["M(OH)₂(H₂O)–OSi(OH)₃, in which what changes is the element M", "Sc(OH)₂(H₂O)–OSi(OH)₃ with each etchant"], "structures_ang": {"the separate cluster": ["O -0.132 0.197 2.012", "Si 0.941 1.092 1.107", "O 0.708 2.700 1.350", "O 2.470 0.918 1.681", "O 0.716 0.595 -0.393", "Sc -0.360 -0.673 -1.479", "O 0.755 -2.048 -2.282", "O -1.607 0.225 -2.665", "O -1.371 -1.436 0.277", "H -0.171 0.307 2.974", "H -0.132 3.085 1.061", "H 2.876 0.041 1.634", "H 0.630 -2.492 -3.133", "H -1.900 -0.051 -3.544", "H -2.337 -1.528 0.316", "H -1.086 -0.931 1.083"], "the reactants' complex": ["O 2.513 -0.481 -1.576", "Si 1.354 -1.577 -1.210", "O 1.707 -2.368 0.212", "O 1.443 -2.764 -2.354", "O -0.097 -0.935 -1.035", "Sc -1.217 0.544 -0.324", "O -2.272 2.198 0.790", "O 0.393 1.182 1.133", "O -0.182 2.086 -1.504", "F 2.172 1.891 -0.617", "O -2.798 0.407 -1.464", "O 0.548 -1.276 2.410", "O -1.851 -0.781 1.328", "H 2.417 0.444 -1.202", "H 2.576 -2.788 0.297", "H 1.421 -2.494 -3.284", "H -3.242 2.220 0.825", "H 1.209 1.455 0.629", "H 0.805 2.099 -1.277", "H -0.255 2.018 -2.468", "H 0.643 0.437 1.721", "H 1.034 -1.775 1.708", "H -3.582 0.972 -1.490", "H -1.963 2.461 1.672", "H 0.802 -1.663 3.261", "H -1.068 -1.072 1.868", "H -2.510 -0.442 1.954"], "saddle 1": ["O -1.292 1.634 -2.087", "Si -1.134 2.040 -0.502", "O -2.442 3.022 -0.271", "O 0.198 2.973 -0.238", "O -1.110 0.745 0.447", "Sc -0.529 -1.015 1.065", "O -1.748 -1.722 2.373", "O 1.084 -2.512 0.837", "O 0.905 -0.029 2.404", "F 1.706 -0.691 -0.760", "O -1.398 -2.032 -0.687", "O 2.267 1.392 0.613", "O -0.063 -0.754 -2.598", "H -0.860 0.792 -2.366", "H -2.461 3.546 0.542", "H 1.003 2.492 0.070", "H -2.497 -1.294 2.810", "H 1.573 -2.003 0.124", "H 1.458 -0.581 2.979", "H 1.524 0.570 1.900", "H 0.842 -3.371 0.458", "H -1.020 -1.663 -1.534", "H -2.363 -1.970 -0.769", "H 2.174 0.605 -0.002", "H 3.205 1.633 0.630", "H 0.248 -1.083 -3.454", "H 0.729 -0.724 -1.984"], "intermediate 1": ["O -1.662 0.447 3.499", "Si -1.019 -0.208 2.126", "O -2.338 -0.867 1.353", "O 0.012 -1.388 2.616", "O -0.353 0.843 1.134", "Sc 0.751 1.286 -0.473", "O -1.131 1.566 -1.736", "O 0.493 -0.807 -1.312", "O 2.508 0.671 0.321", "F 0.859 3.220 -0.315", "O -2.241 -0.873 -1.360", "O 1.959 -1.845 0.790", "O 1.817 1.559 -2.476", "H -1.044 0.760 4.177", "H -2.835 -1.559 1.815", "H 0.743 -1.629 1.992", "H -1.715 0.769 -1.688", "H 0.918 -1.450 -0.703", "H -2.935 -1.376 -1.810", "H 3.337 0.859 -0.139", "H 2.709 -2.450 0.890", "H -2.413 -0.946 -0.388", "H -0.452 -1.069 -1.398", "H -1.683 2.321 -1.480", "H 2.336 -0.918 0.663", "H 1.536 2.300 -3.036", "H 1.844 0.785 -3.062"], "saddle 2": ["O 0.923 1.967 1.994", "Si -0.151 0.763 2.312", "O -1.711 1.282 2.012", "O -0.112 0.497 3.941", "O 0.062 -0.500 1.370", "Sc 0.275 0.232 -1.438", "O -0.573 -1.820 -1.674", "O 1.853 -0.885 -0.301", "O 1.086 1.885 -0.665", "F -0.527 0.884 -3.071", "O 1.859 -0.255 -2.952", "O -1.454 -2.493 0.718", "O -1.752 0.748 -0.651", "H 1.082 2.038 1.007", "H -1.999 2.130 2.381", "H 0.742 0.270 4.337", "H -0.948 -2.193 -0.819", "H 1.979 -1.817 -0.535", "H 1.856 0.252 -3.779", "H 0.789 2.740 -1.009", "H -1.082 -3.303 1.098", "H 2.787 -0.338 -2.682", "H 1.282 -0.859 0.549", "H -1.276 -1.907 -2.337", "H -0.894 -1.735 1.085", "H -1.880 1.006 0.296", "H -2.216 1.412 -1.185"], "the products' complex": ["O 2.196 1.672 -0.450", "Si 0.992 2.757 -0.087", "O 1.722 4.208 0.113", "O 0.348 2.249 1.315", "O -0.087 2.841 -1.300", "Sc -1.059 -1.003 -0.547", "O -0.995 0.496 -1.894", "O -0.515 -2.509 -2.151", "O -1.240 0.188 1.107", "F -2.898 -1.584 -0.745", "O -0.070 -1.305 3.009", "O 1.184 -0.876 -0.362", "O -0.668 -2.772 0.829", "H 1.617 0.012 -0.408", "H 1.175 5.002 0.204", "H -0.284 1.459 1.265", "H 2.693 1.808 -1.272", "H 0.414 -2.777 -2.238", "H -0.483 1.943 -1.581", "H -2.135 0.458 1.359", "H -0.634 -1.403 3.791", "H -0.888 0.301 -2.836", "H -0.532 -0.639 2.428", "H 1.584 -1.330 0.395", "H -1.035 -3.324 -2.229", "H -0.006 -3.427 0.560", "H -0.394 -2.443 1.726"], "saddle 3": ["O -0.598 1.445 2.405", "Si 0.833 1.121 1.691", "O 1.806 0.666 2.932", "O 1.491 2.380 0.906", "O 0.626 -0.082 0.572", "Sc 0.319 0.000 -1.685", "O -0.450 -1.977 -1.354", "O -1.677 0.789 -1.211", "O 1.230 1.793 -1.578", "F -0.055 -0.018 -3.572", "O -2.543 -0.027 1.183", "O -0.888 -2.046 1.011", "O 2.293 -0.995 -1.874", "H -1.400 1.004 2.032", "H 2.758 0.612 2.764", "H 1.430 2.296 -0.107", "H -0.712 -2.147 -0.233", "H -1.786 1.750 -1.277", "H -3.472 -0.158 1.423", "H 1.210 2.454 -2.284", "H -0.613 -2.834 1.501", "H -2.088 -0.918 1.233", "H -2.087 0.518 -0.342", "H -1.185 -2.282 -1.904", "H 0.091 -0.919 0.888", "H 3.081 -0.517 -1.566", "H 2.387 -1.907 -1.554"], "intermediate 2": ["O 2.272 0.858 2.513", "Si 0.949 1.174 1.597", "O 1.143 2.546 0.762", "O -0.274 1.160 2.671", "O 0.668 -0.010 0.455", "Sc -0.137 0.177 -1.697", "O 1.978 -0.575 -2.154", "O -0.492 -2.053 -1.465", "O 0.545 2.093 -1.681", "F -0.533 0.002 -3.581", "O -2.388 -0.110 1.599", "O -0.681 -2.176 1.246", "O -1.941 0.531 -0.885", "H 3.143 1.027 2.125", "H 0.922 2.470 -0.239", "H -1.134 0.770 2.360", "H 2.421 -0.201 -2.932", "H -0.601 -2.332 -0.525", "H -3.315 -0.003 1.859", "H 1.285 2.321 -2.262", "H -1.438 -1.614 1.543", "H -0.479 -2.795 1.964", "H 0.179 -2.641 -1.843", "H 2.617 -0.498 -1.428", "H 0.335 -0.873 0.824", "H -2.728 0.594 -1.445", "H -2.318 0.156 0.622"], "saddle 4": ["O 2.335 1.583 2.589", "Si 1.077 1.340 1.560", "O 0.967 2.617 0.563", "O -0.184 1.121 2.569", "O 1.274 0.012 0.602", "Sc -0.394 0.147 -2.042", "O 1.772 -0.406 -1.984", "O -0.557 -2.031 -1.566", "O 0.234 2.051 -1.867", "F -0.970 -0.023 -3.857", "O -2.072 -0.511 1.562", "O -0.094 -2.246 1.070", "O -1.987 0.431 -0.861", "H 3.154 1.946 2.220", "H 0.672 2.437 -0.392", "H -0.946 0.564 2.260", "H 1.950 -0.294 -1.019", "H -1.421 -2.428 -1.760", "H -2.978 -0.593 1.892", "H 0.942 2.354 -2.454", "H -0.909 -1.796 1.411", "H 0.080 -3.009 1.641", "H -0.367 -2.253 -0.615", "H 1.998 -1.327 -2.193", "H 0.896 -0.859 0.885", "H -2.343 1.331 -0.828", "H -2.127 -0.157 0.613"]}, "run_times": ["search by a learned potential (OrbMol-v2) plus a model of solvation (27 atoms): 1,081 s on 32 vCPUs (Intel Xeon).", "convergence of saddles, with the descents to their ends, by B3LYP-D4 in C-PCM water, in PySCF, 5 runs (27 atoms): 575 to 988 s each on 16 vCPUs (AMD EPYC, Intel Xeon).", "relaxation of the lowest candidates by B3LYP-D4 in C-PCM water, in PySCF, 7 runs (27 atoms): 65 to 553 s each on 16 vCPUs (AMD EPYC, Intel Xeon).", "search by a learned potential (OrbMol-v2) plus a model of solvation, 5 runs (11 to 27 atoms): 125 to 1,900 s each on 16 vCPUs (AMD EPYC, Intel Xeon).", "vibrations by B3LYP-D4 in C-PCM water, in PySCF, 9 runs (27 atoms): 569 to 994 s each on 32 vCPUs (AMD EPYC, Intel Xeon).", "def2-TZVPD single points in PySCF, in four functionals in SMD water, and in ωB97M-V also in C-PCM and a vacuum, 11 runs (27 atoms): 545 to 829 s each on 8 vCPUs (AMD EPYC, Intel Xeon).", "relaxation of the lowest candidates by B3LYP-D4 in C-PCM water, in PySCF (16 atoms): 270 s on 8 vCPUs (Intel Xeon).", "vibrations by B3LYP-D4 in C-PCM water, in PySCF (16 atoms): 265 s on 16 vCPUs (Intel Xeon).", "relaxation of the lowest candidates by B3LYP-D4 in C-PCM water, in PySCF, 8 runs (2 to 11 atoms): 12 to 117 s each on 4 vCPUs (AMD EPYC, Intel Xeon).", "vibrations by B3LYP-D4 in C-PCM water, in PySCF, 5 runs (2 to 11 atoms): 7 to 113 s each on 4 vCPUs (AMD EPYC, Intel Xeon).", "def2-TZVPD single points in PySCF, in four functionals in SMD water, and in ωB97M-V also in C-PCM and a vacuum, 6 runs (2 to 16 atoms): 11 to 438 s each on 4 vCPUs (AMD EPYC, Intel Xeon).", "search by a learned potential (OrbMol-v2) plus a model of solvation, 3 runs (2 to 9 atoms): 11 to 259 s each on 4 vCPUs (AMD EPYC)."]}